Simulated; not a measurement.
{"formula": "Ca5Al6O14", "space_group": "Cmc2_1", "property": "phonon spectrum", "method": {"name": "harmonic phonons by finite displacements in r²SCAN", "program": "The DFT code for the forces and phonopy 4.13 for the interpolation, with our own scripts for the force constants and sums", "known_error": "In our tests of r²SCAN on insulators without moments, the highest optical frequency at Γ, without any longitudinal shift, was typically 1.3% from the measured one (91 crystals) and the entropy at 298 K 1.2% (62), with nine in ten within about 6 and 4%, but one soft polar mode was 30% too low."}, "notes": ["The force constants are from frozen waves at 6 distinct wavevectors, on a superlattice that is at least 15 Å across.", "The LO–TO splitting is from Born charges and ε∞ found by perturbation theory with r²SCAN.", "The optical frequencies at Γ are without the shift of the longitudinal modes.", "The sums over the modes are given whether or not the crystal survives to each temperature, and leave out anharmonicity and thermal expansion.", "An instability between the calculated wavevectors could be missed, as could a weak one to a uniform strain.", "The Debye temperature is that of a Debye spectrum with the same mean frequency, and can lie far from the usual one, which rests on the sound waves.", "The dispersion's lines are in the reciprocal axes of the conventional cell, and run from Γ up to the wave that doubles the primitive cell. A point with * is interpolated, which is least sure for the lowest branches, and can make a real mode imaginary. At ζ = 0 the longitudinal modes have their shift for that direction. Only the lowest and the highest modes are listed, and … stands for the rest.", "Wavevectors q are in the reciprocal axes of the conventional cell.", "The remaining notes are on the crystal's structure and ground state.", "The gap in r²SCAN is typically 20 to 30% too narrow, by our tests."], "values": {"has_imaginary_modes": false, "highest_frequency_cm-1": 945, "optical_frequencies_at_gamma_cm-1": [68, 81, 90, 101, 110, 113, 115, 116, 128, 128, 137, 139, 143, 149, 149, 150, 160, 163, 166, 170, 179, 183, 186, 191, 191, 192, 194, 198, 209, 209, 215, 218, 222, 224, 227, 231, 235, 244, 247, 248, 249, 249, 253, 259, 260, 266, 267, 269, 274, 277, 280, 283, 285, 295, 297, 300, 304, 306, 307, 307, 309, 311, 314, 315, 324, 326, 336, 340, 343, 343, 349, 349, 352, 353, 363, 366, 368, 371, 372, 379, 386, 403, 405, 407, 413, 419, 430, 434, 435, 441, 444, 446, 459, 474, 479, 506, 507, 511, 513, 550, 559, 563, 567, 587, 588, 592, 597, 599, 603, 604, 611, 623, 623, 648, 651, 683, 683, 684, 692, 712, 715, 736, 745, 746, 748, 751, 761, 762, 772, 772, 776, 780, 784, 786, 787, 790, 796, 799, 826, 827, 834, 834, 865, 875, 889, 914, 916], "highest_longitudinal_frequency_at_gamma_cm-1": 945, "frequencies_at_zone_boundary_cm-1": {"q = (0, 0, 1/2)": [43, 43, 66, 66, 90, 90, 109, 109, 115, 115, 125, 125, 133, 133, 133, 133, 147, 147, 155, 155, 161, 161, 166, 166, 179, 179, 191, 191, 194, 194, 207, 207, 212, 212, 216, 216, 228, 228, 238, 238, 242, 242, 251, 251, 256, 256, 258, 258, 262, 262, 273, 273, 284, 284, 287, 287, 296, 296, 298, 298, 309, 309, 312, 312, 317, 317, 319, 319, 332, 332, 336, 336, 351, 351, 354, 354, 365, 365, 372, 372, 375, 375, 385, 385, 403, 403, 410, 410, 426, 426, 426, 426, 447, 447, 454, 454, 479, 479, 508, 508, 510, 510, 555, 555, 564, 564, 589, 589, 595, 595, 600, 600, 610, 610, 622, 622, 650, 650, 686, 686, 693, 693, 713, 713, 737, 737, 754, 754, 761, 761, 773, 773, 776, 776, 778, 778, 789, 789, 795, 795, 830, 830, 831, 831, 867, 867, 891, 891, 914, 914], "q = (1, 0, 0)": [72, 72, 87, 89, 102, 103, 104, 105, 115, 118, 123, 128, 128, 134, 146, 147, 148, 150, 155, 160, 162, 165, 167, 172, 176, 178, 191, 192, 195, 197, 200, 201, 210, 211, 219, 223, 224, 231, 238, 239, 240, 250, 252, 256, 256, 258, 258, 262, 268, 269, 270, 271, 272, 279, 280, 283, 283, 290, 292, 294, 302, 303, 306, 308, 316, 317, 324, 325, 330, 330, 331, 335, 337, 339, 339, 345, 354, 354, 368, 372, 383, 386, 386, 387, 405, 413, 416, 420, 424, 425, 446, 448, 458, 463, 467, 468, 471, 479, 480, 486, 497, 501, 555, 557, 568, 569, 575, 581, 584, 593, 612, 614, 627, 628, 639, 650, 657, 660, 665, 673, 674, 675, 712, 713, 738, 740, 746, 751, 757, 763, 766, 768, 786, 791, 791, 793, 798, 799, 804, 810, 819, 821, 832, 832, 846, 859, 865, 871, 912, 930], "q = (1/2, 1/2, 0)": [72, 72, 76, 82, 86, 88, 101, 121, 124, 124, 128, 131, 133, 139, 144, 145, 155, 156, 157, 167, 172, 173, 176, 177, 181, 186, 186, 187, 191, 195, 196, 197, 208, 212, 212, 219, 222, 230, 234, 234, 238, 244, 248, 249, 253, 256, 259, 261, 263, 267, 272, 275, 278, 279, 281, 283, 288, 292, 294, 296, 302, 303, 305, 310, 315, 318, 322, 323, 327, 331, 333, 335, 341, 349, 349, 352, 354, 356, 359, 367, 368, 372, 380, 384, 402, 402, 413, 421, 428, 434, 445, 448, 454, 462, 474, 476, 482, 484, 492, 497, 504, 506, 558, 560, 567, 572, 578, 586, 589, 589, 604, 604, 618, 619, 636, 637, 642, 650, 666, 678, 685, 687, 725, 725, 738, 743, 745, 748, 749, 758, 765, 769, 770, 778, 784, 788, 799, 801, 808, 811, 823, 826, 832, 837, 847, 859, 869, 873, 918, 930], "q = (1/2, 1/2, 1/2)": [73, 73, 81, 81, 100, 100, 110, 110, 122, 122, 130, 130, 131, 131, 141, 141, 145, 145, 160, 160, 165, 165, 176, 176, 188, 188, 195, 195, 196, 196, 203, 203, 213, 213, 219, 219, 227, 227, 233, 233, 240, 240, 243, 243, 249, 249, 261, 261, 265, 265, 272, 272, 275, 275, 283, 283, 293, 293, 294, 294, 300, 300, 307, 307, 315, 315, 320, 320, 330, 330, 335, 335, 344, 344, 351, 351, 357, 357, 363, 363, 373, 373, 380, 380, 403, 403, 415, 415, 435, 435, 448, 448, 458, 458, 479, 479, 482, 482, 488, 488, 498, 498, 560, 560, 567, 567, 580, 580, 587, 587, 602, 602, 620, 620, 637, 637, 646, 646, 676, 676, 689, 689, 727, 727, 733, 733, 752, 752, 758, 758, 771, 771, 777, 777, 786, 786, 799, 799, 805, 805, 826, 826, 833, 833, 853, 853, 872, 872, 922, 922], "q = (1, 0, 1/2)": [77, 77, 88, 88, 106, 106, 110, 110, 118, 118, 123, 123, 132, 132, 137, 137, 140, 140, 147, 147, 156, 156, 166, 166, 179, 179, 197, 197, 209, 209, 212, 212, 216, 216, 217, 217, 226, 226, 242, 242, 244, 244, 253, 253, 255, 255, 262, 262, 262, 262, 272, 272, 275, 275, 282, 282, 288, 288, 297, 297, 302, 302, 306, 306, 310, 310, 322, 322, 324, 324, 336, 336, 345, 345, 346, 346, 352, 352, 365, 365, 383, 383, 384, 384, 415, 415, 417, 417, 425, 425, 444, 444, 464, 464, 466, 466, 476, 476, 476, 476, 502, 502, 559, 559, 565, 565, 575, 575, 584, 584, 613, 613, 628, 628, 647, 647, 660, 660, 670, 670, 677, 677, 713, 713, 745, 745, 757, 757, 762, 762, 767, 767, 778, 778, 793, 793, 794, 794, 803, 803, 827, 827, 829, 829, 858, 858, 864, 864, 921, 921]}, "dispersion_cm-1": {"(ζ, 0, 0)": {"ζ = 0": [0, 0, 0, 68, 85, 90, 101, 110, 113, 116, 125, 128, 128, 137, 139, 145, 149, "…", 865, 875, 889, 916, 945], "ζ = 1/2*": [48, 55, 89, 89, 94, 99, 106, 113, 117, 123, 124, 125, 126, 132, 140, "…", 859, 869, 870, 915, 939], "ζ = 1": [72, 72, 87, 89, 102, 103, 104, 105, 115, 118, 123, 128, 129, 134, 146, "…", 859, 865, 871, 912, 930]}, "(0, ζ, 0)": {"ζ = 0": [0, 0, 0, 68, 81, 90, 101, 110, 113, 115, 121, 128, 135, 137, 139, 143, 149, "…", 853, 875, 875, 889, 914, 916], "ζ = 1/2*": [55, 64, 65, 69, 91, 104, 105, 111, 115, 119, 125, 135, 135, 139, 141, "…", 863, 874, 875, 912, 924], "ζ = 1": [72, 72, 87, 89, 102, 103, 104, 105, 115, 118, 123, 128, 129, 134, 146, "…", 859, 865, 871, 912, 930]}, "(0, 0, ζ)": {"ζ = 0": [0, 0, 0, 68, 81, 90, 101, 110, 113, 115, 116, 128, 128, 137, 139, 143, 149, "…", 870, 889, 892, 914, 916], "ζ = 1/4*": [23, 34, 60, 64, 84, 91, 92, 112, 112, 113, 115, 128, 129, 134, 139, "…", 869, 889, 892, 914, 915], "ζ = 1/2": [43, 43, 66, 66, 90, 90, 109, 109, 115, 115, 125, 125, 133, 133, 133, 133, 147, 147, 155, 155, 161, 161, 166, 166, 179, 179, 191, 191, 194, 194, "…", 830, 830, 831, 831, 867, 867, 891, 891, 914, 914]}}, "density_of_states": {"bin_width_cm-1": 50, "percent_of_modes": [0, 4, 8, 8, 9, 11, 10, 7, 5, 5, 1, 5, 5, 3, 3, 8, 4, 3, 1]}, "mean_frequency_cm-1": 419, "mean_frequency_by_element_cm-1": {"Ca": 220, "Al": 483, "O": 463}, "debye_temperature_of_the_mean_frequency_K": 804, "widest_gap_cm-1": 36, "branch_groups": [{"branches": 102, "range_cm-1": [0, 514], "kinetic_energy_percent": {"O": 52, "Ca": 29, "Al": 19}}, {"branches": 20, "range_cm-1": [550, 694], "kinetic_energy_percent": {"O": 58, "Al": 41}}, {"branches": 22, "range_cm-1": [712, 838], "kinetic_energy_percent": {"O": 69, "Al": 31}}, {"branches": 4, "range_cm-1": [845, 892], "kinetic_energy_percent": {"O": 70, "Al": 29}}, {"branches": 2, "range_cm-1": [912, 945], "kinetic_energy_percent": {"O": 75, "Al": 24}}], "zero_point_energy_meV_per_atom": 77.9, "vibrational_free_energy_meV_per_atom": {"50 K": 78, "100 K": 77, "200 K": 70, "298 K": 56, "600 K": -20, "1000 K": -174}, "vibrational_entropy_J_per_K_mol_atoms": {"50 K": 0.8, "100 K": 3.5, "200 K": 10.3, "298 K": 16.5, "600 K": 30.8, "1000 K": 42.7}, "isochoric_heat_capacity_J_per_K_mol_atoms": {"50 K": 1.9, "100 K": 6.4, "200 K": 13.5, "298 K": 17.6, "600 K": 22.5, "1000 K": 24.0}, "isochoric_specific_heat_at_298_K_J_per_g_K": 0.752, "mean_on_site_force_constant_N_per_m": {"Ca": 140, "Al": 460, "O": 253}, "rms_displacement_along_one_axis_at_298_K_Å": {"Ca": 0.09, "Al": 0.069, "O": 0.088}, "rms_displacement_along_one_axis_at_0_K_Å": {"Ca": 0.049, "Al": 0.044, "O": 0.057}, "rms_displacement_by_axis_at_298_K_Å": {"Ca": {"a": 0.095, "b": 0.093, "c": 0.084}, "Al": {"a": 0.07, "b": 0.069, "c": 0.068}, "O": {"a": 0.09, "b": 0.092, "c": 0.08}}}, "structure": {"cell": {"a": 11.265, "b": 10.978, "c": 10.284}, "sites": [["Ca", "4a", 0, 0.0246, 0], ["Ca", "8b", 0.1417, 0.3182, 0.0423], ["Ca", "8b", 0.1586, 0.3936, 0.4917], ["Al", "4a", 0, 0.201, 0.3018], ["Al", "4a", 0, 0.4988, 0.7784], ["Al", "8b", 0.1434, 0.1459, 0.7325], ["Al", "8b", 0.2442, 0.0985, 0.2657], ["O", "4a", 0, 0.1272, 0.6737], ["O", "4a", 0, 0.1987, 0.1328], ["O", "4a", 0, 0.3544, 0.3527], ["O", "4a", 0, 0.4929, 0.1093], ["O", "8b", 0.1271, 0.4358, 0.8562], ["O", "8b", 0.1263, 0.1317, 0.3702], ["O", "8b", 0.1593, 0.1488, 0.9015], ["O", "8b", 0.2152, 0.2766, 0.6656], ["O", "8b", 0.2261, 0.0249, 0.6565]], "relaxed_in": "r²SCAN", "starting_structure": "a measured one from the Crystallography Open Database"}, "ground_state": {"method": "r²SCAN", "program": "dft", "energy_above_hull_meV_per_atom": 0, "magnetic_order": "none"}, "notes_on_the_results": {"notes": ["The zone's boundary is listed only where a wave doubles the cell. The softest mode there has 38% of its kinetic energy on Ca, 36% on O and 26% on Al, and moves the atoms mostly along a."]}, "run_times": {"this_property": ["r²SCAN single point, 356 runs: from 22 s (50 atoms, 32 k-points) to 91 s (100 atoms, 16 k-points) on 16 vCPUs (AMD EPYC), summing to 4.5 h.", "r²SCAN DFPT permittivity and Born charges with their ground state (50 atoms, 16 k-points, further k-points of its own for the field's response): 4.5 min on 4 vCPUs (AMD EPYC 7R13).", "phonopy, phonon spectrum and thermal properties from given force constants (50 atoms): 9 s on 4 vCPUs (AMD EPYC).", "phonopy, phonon density of states from given force constants (50 atoms): 3 s on 4 vCPUs (AMD EPYC).", "phonopy, phonon dispersion from given force constants (50 atoms): 3 s on 4 vCPUs (AMD EPYC).", "Together these used 72 vCPU-hours."]}}